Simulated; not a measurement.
{"formula": "Cu2Nb8O21", "space_group": "C2/m", "property": "surface energy and band edges", "of": {"face": "(0 1 0)", "termination": "half a plane of Cu, with 6 O at 0.43 Å beneath it as cut"}, "method": {"name": "r²SCAN on a slab, with HSE06 for the band edges that are marked so", "program": "dft", "known_error": "In our tests on ten faces, ionisation energies were on average 0.4 eV off in HSE06 and 0.8 in r²SCAN, and up to 1.1 and 1.7 too low (MgO), and seven faces' affinities 0.3 and 0.4 eV off on average, and up to 0.9 and 1.2; the surface energy is untested."}, "notes": ["The cut leaves half of one plane on each side, and a face that ends in a whole plane can have very different values.", "The cut breaks 11.3 Nb–O (2.08 to 2.10 Å) and 3.8 Cu–O (2.08 Å) bonds per nm², besides 3.8 Cu–O (2.87 Å) contacts, for the two new faces together.", "The slab is bare and stoichiometric. A learned potential (PET-OMat) chose its cut and starting positions, from which r²SCAN relaxed it, with its middle held. A reconstruction may have been missed.", "The remaining notes are on the crystal's structure and ground state.", "r²SCAN binds monovalent Cu in oxides too weakly against divalent Cu and the metal, by about 0.1 eV for each Cu atom in our test against measurement. So it makes Cu₂O unstable against CuO and Cu, though the real one is stable.", "r²SCAN puts Cu's and Ag's filled d levels too high, so such a compound's gap is typically 0.8 to 1.5 eV too narrow, and can close."], "caution": "Some of these results are doubtful; see the notes after them.", "values": {"surface_energy_J_per_m2": 0.78, "ionisation_energy_eV": 5.9, "electron_affinity_eV": 4.86, "ionisation_energy_hse06_eV": 6.77, "electron_affinity_hse06_eV": 4.65, "gap_at_face_eV": 1.04, "tensile_surface_stress_averaged_over_directions_N_per_m": 1.3, "outer_atoms_move_out_from_slab_middle_A": {"Cu": -1.08}}, "structure": {"cell": {"a": 10.575, "b": 6.433, "c": 10.192, "beta": 100.25}, "sites": [["Cu", "4g", 0, 0.2497, 0], ["Nb", "4i", 0.0015, 0, 0.6857], ["Nb", "4i", 0.2445, 0, 0.9353], ["Nb", "4i", 0.3008, 0, 0.2725], ["Nb", "4i", 0.3797, 0, 0.666], ["O", "2c", 0, 0, 0.5], ["O", "4i", 0.0508, 0, 0.8899], ["O", "4i", 0.2028, 0, 0.7248], ["O", "4i", 0.3368, 0, 0.4898], ["O", "4i", 0.4119, 0, 0.8909], ["O", "8j", 0.046, 0.3144, 0.688], ["O", "8j", 0.1579, 0.1838, 0.3129], ["O", "8j", 0.2297, 0.3197, 0.8927]], "relaxed_in": "r²SCAN", "starting_structure": "a measured one from the Crystallography Open Database", "slab": {"atoms": 186, "thickness_A": 19.3, "surface_cell": {"a": 10.19, "b": 10.57, "gamma": 79.8}}}, "ground_state": {"method": "r²SCAN", "program": "dft", "energy_above_hull_meV_per_atom": 12, "magnetic_order": "none"}, "notes_on_the_results": {"notes": ["Relaxing moves Cu atoms by up to 1.1 Å, so the values are of a face that has rearranged, and may no longer end as it was cut.", "Another cut of this face, which the learned potential puts about as low or lower, wasn't calculated to the end or failed a check."]}, "run_times": {"this_property": ["The learned potential PET-OMat, first guess at the structure, which DFT may not use (31 atoms): 12 s on 4 vCPUs (AMD EPYC).", "The learned potential PET-OMat, screening and relaxations of candidate slabs, 4 runs (at most 128 atoms): from 4.2 min (1 face) to 17 min (13 faces) on 16 vCPUs (AMD EPYC), summing to 36 min.", "r²SCAN single point, 18 runs: from 14 s (31 atoms, 105 k-points) to 18 min (93 atoms, 81 k-points, cell with vacuum) on 16 vCPUs, summing to 45 min.", "r²SCAN single point, 4 runs (31 atoms): from 19 s (32 k-points) to 25 s (40 k-points) on 4 vCPUs (AMD EPYC), summing to 89 s.", "r²SCAN relaxation in a fixed cell, 6 runs (cell with vacuum): from 18 s (62 atoms, 6 k-points, 7 steps) to 3.2 min (186 atoms, 4 k-points, 8 steps) on 16 vCPUs, summing to 8.1 min.", "r²SCAN single point with band energies, 4 runs: from 10 s (31 atoms, 50 k-points, bands at 1 k-point) to 2.9 min (186 atoms, 4 k-points, bands at 14 k-points, cell with vacuum) on 16 vCPUs (AMD EPYC), summing to 6.1 min.", "r²SCAN single point with band energies (31 atoms, 24 k-points, bands at 1 k-point): 16 s on 4 vCPUs (AMD EPYC).", "HSE06 single point with band energies (31 atoms, 50 k-points, bands at 7 k-points): 89 s on 16 vCPUs (AMD EPYC).", "HSE06 single point (124 atoms, 4 k-points, cell with vacuum): 28 min on 32 vCPUs (AMD EPYC).", "HSE06 single point, 2 runs (62 atoms, 6 k-points, cell with vacuum): 33 to 88 min each on 16 vCPUs (AMD EPYC).", "Together these used 73 vCPU-hours.", "These runs were for 5 cuts of its faces together."]}}